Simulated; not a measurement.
{"formula": "K2Be(C2O4)2", "space_group": "Pnma", "property": "phonon spectrum", "method": {"name": "harmonic phonons by finite displacements in r²SCAN", "program": "The DFT code for the forces and phonopy 4.13 for the interpolation, with our own scripts for the force constants and sums", "known_error": "In our tests of r²SCAN on insulators without moments, the highest optical frequency at Γ, without any longitudinal shift, was typically 1.3% from the measured one (91 crystals) and the entropy at 298 K 1.2% (62), with nine in ten within about 6 and 4%, but one soft polar mode was 30% too low."}, "notes": ["The force constants are from frozen waves at 8 distinct wavevectors, on a superlattice that is at least 13 Å across.", "The LO–TO splitting is from Born charges and ε∞ found by perturbation theory with r²SCAN.", "The optical frequencies at Γ are without the shift of the longitudinal modes.", "The sums over the modes are given whether or not the crystal survives to each temperature, and leave out anharmonicity and thermal expansion.", "An instability between the calculated wavevectors could be missed, as could a weak one to a uniform strain.", "The Debye temperature is that of a Debye spectrum with the same mean frequency, and can lie far from the usual one, which rests on the sound waves.", "The dispersion's lines are in the reciprocal axes of the conventional cell, and run from Γ up to the wave that doubles the primitive cell. A point with * is interpolated, which is least sure for the lowest branches, and can make a real mode imaginary. At ζ = 0 the longitudinal modes have their shift for that direction. Only the lowest and the highest modes are listed, and … stands for the rest.", "Wavevectors q are in the reciprocal axes of the conventional cell.", "The remaining notes are on the crystal's structure and ground state.", "The gap in r²SCAN is typically 20 to 30% too narrow, by our tests."], "values": {"has_imaginary_modes": false, "highest_frequency_cm-1": 1784, "optical_frequencies_at_gamma_cm-1": [46, 48, 51, 66, 72, 73, 74, 74, 76, 79, 80, 80, 82, 86, 89, 89, 91, 96, 100, 105, 108, 110, 111, 111, 117, 118, 118, 124, 124, 128, 130, 133, 137, 137, 137, 139, 140, 140, 141, 143, 146, 152, 153, 154, 155, 156, 156, 157, 158, 158, 159, 163, 163, 165, 169, 172, 173, 173, 181, 196, 200, 244, 246, 251, 252, 252, 255, 262, 268, 290, 290, 290, 292, 292, 292, 293, 294, 349, 349, 349, 351, 357, 358, 358, 359, 483, 484, 485, 488, 492, 494, 496, 498, 576, 576, 576, 576, 586, 587, 587, 587, 587, 588, 589, 589, 608, 609, 609, 609, 641, 641, 644, 644, 646, 646, 647, 647, 832, 835, 835, 841, 852, 852, 852, 852, 854, 854, 854, 854, 867, 869, 869, 869, 875, 878, 879, 883, 907, 908, 911, 911, 931, 935, 941, 961, 1268, 1268, 1276, 1277, 1278, 1278, 1279, 1281, 1367, 1368, 1371, 1386, 1392, 1392, 1395, 1396, 1704, 1705, 1708, 1709, 1711, 1713, 1717, 1721, 1724, 1724, 1729, 1736, 1739, 1743, 1757, 1761], "highest_longitudinal_frequency_at_gamma_cm-1": 1784, "frequencies_at_zone_boundary_cm-1": {"q = (1/2, 0, 0)": [26, 26, 31, 31, 56, 56, 62, 62, 73, 73, 75, 75, 78, 78, 83, 83, 85, 85, 86, 86, 98, 98, 102, 102, 113, 113, 115, 115, 126, 126, 128, 128, 129, 129, 134, 134, 138, 138, 139, 139, 140, 140, 147, 147, 147, 147, 156, 156, 157, 157, 159, 159, 159, 159, 164, 164, 173, 173, 177, 177, 177, 177, 198, 198, 245, 245, 252, 252, 254, 254, 265, 265, 291, 291, 291, 291, 292, 292, 293, 293, 349, 349, 351, 351, 358, 358, 358, 358, 484, 484, 487, 487, 495, 495, 498, 498, 576, 576, 576, 576, 586, 586, 588, 588, 588, 588, 588, 588, 609, 609, 609, 609, 641, 641, 644, 644, 646, 646, 647, 647, 834, 834, 841, 841, 852, 852, 852, 852, 854, 854, 854, 854, 868, 868, 872, 872, 878, 878, 881, 881, 908, 908, 911, 911, 933, 933, 962, 962, 1268, 1268, 1277, 1277, 1277, 1277, 1282, 1282, 1369, 1369, 1387, 1387, 1394, 1394, 1395, 1395, 1706, 1706, 1708, 1708, 1712, 1712, 1718, 1718, 1727, 1727, 1738, 1738, 1747, 1747, 1765, 1765], "q = (0, 1/2, 0)": [42, 42, 44, 44, 66, 66, 68, 68, 70, 70, 76, 76, 76, 76, 79, 79, 94, 94, 98, 98, 99, 99, 103, 103, 106, 106, 115, 115, 121, 121, 123, 123, 127, 127, 130, 130, 135, 135, 136, 136, 144, 144, 146, 146, 148, 148, 151, 151, 156, 156, 158, 158, 161, 161, 165, 165, 168, 168, 180, 180, 186, 186, 194, 194, 252, 252, 252, 252, 254, 254, 256, 256, 289, 289, 292, 292, 292, 292, 294, 294, 349, 349, 350, 350, 358, 358, 359, 359, 488, 488, 492, 492, 494, 494, 496, 496, 576, 576, 576, 576, 587, 587, 587, 587, 588, 588, 589, 589, 609, 609, 609, 609, 643, 643, 644, 644, 646, 646, 647, 647, 833, 833, 837, 837, 852, 852, 852, 852, 854, 854, 854, 854, 869, 869, 875, 875, 878, 878, 886, 886, 909, 909, 910, 910, 935, 935, 945, 945, 1272, 1272, 1276, 1276, 1281, 1281, 1283, 1283, 1367, 1367, 1376, 1376, 1392, 1392, 1394, 1394, 1703, 1703, 1712, 1712, 1716, 1716, 1718, 1718, 1724, 1724, 1735, 1735, 1739, 1739, 1752, 1752], "q = (1/2, 1/2, 0)": [50, 50, 50, 50, 55, 55, 55, 55, 76, 76, 76, 76, 83, 83, 83, 83, 90, 90, 90, 90, 105, 105, 105, 105, 111, 111, 111, 111, 121, 121, 121, 121, 128, 128, 128, 128, 136, 136, 136, 136, 146, 146, 146, 146, 151, 151, 151, 151, 155, 155, 155, 155, 162, 162, 162, 162, 174, 174, 174, 174, 190, 190, 190, 190, 252, 252, 252, 252, 255, 255, 255, 255, 290, 290, 290, 290, 293, 293, 293, 293, 350, 350, 350, 350, 358, 358, 358, 358, 489, 489, 489, 489, 496, 496, 496, 496, 576, 576, 576, 576, 587, 587, 587, 587, 588, 588, 588, 588, 609, 609, 609, 609, 643, 643, 643, 643, 646, 646, 646, 646, 836, 836, 836, 836, 852, 852, 852, 852, 854, 854, 854, 854, 872, 872, 872, 872, 882, 882, 882, 882, 909, 909, 909, 909, 941, 941, 941, 941, 1274, 1274, 1274, 1274, 1282, 1282, 1282, 1282, 1373, 1373, 1373, 1373, 1393, 1393, 1393, 1393, 1707, 1707, 1707, 1707, 1717, 1717, 1717, 1717, 1731, 1731, 1731, 1731, 1747, 1747, 1747, 1747], "q = (0, 0, 1/2)": [50, 50, 60, 60, 64, 64, 74, 74, 76, 76, 78, 78, 81, 81, 83, 83, 86, 86, 87, 87, 91, 91, 95, 95, 105, 105, 107, 107, 115, 115, 115, 115, 125, 125, 126, 126, 131, 131, 138, 138, 143, 143, 146, 146, 147, 147, 156, 156, 160, 160, 161, 161, 163, 163, 168, 168, 170, 170, 175, 175, 196, 196, 198, 198, 249, 249, 252, 252, 254, 254, 255, 255, 286, 286, 289, 289, 293, 293, 295, 295, 349, 349, 350, 350, 358, 358, 358, 358, 484, 484, 485, 485, 493, 493, 498, 498, 575, 575, 576, 576, 587, 587, 588, 588, 588, 588, 590, 590, 609, 609, 610, 610, 642, 642, 643, 643, 647, 647, 648, 648, 839, 839, 844, 844, 852, 852, 852, 852, 854, 854, 854, 854, 872, 872, 873, 873, 874, 874, 878, 878, 909, 909, 910, 910, 948, 948, 953, 953, 1271, 1271, 1272, 1272, 1279, 1279, 1281, 1281, 1369, 1369, 1377, 1377, 1400, 1400, 1402, 1402, 1699, 1699, 1705, 1705, 1711, 1711, 1718, 1718, 1720, 1720, 1727, 1727, 1768, 1768, 1780, 1780], "q = (1/2, 0, 1/2)": [57, 57, 57, 57, 67, 67, 68, 68, 76, 76, 79, 79, 79, 79, 80, 80, 91, 91, 92, 92, 93, 93, 94, 94, 106, 106, 108, 108, 109, 109, 109, 109, 128, 128, 130, 130, 133, 133, 136, 136, 141, 141, 146, 146, 151, 151, 157, 157, 160, 160, 160, 160, 163, 163, 166, 166, 173, 173, 173, 173, 196, 196, 197, 197, 250, 250, 250, 250, 254, 254, 255, 255, 287, 287, 288, 288, 293, 293, 295, 295, 349, 349, 350, 350, 358, 358, 358, 358, 485, 485, 485, 485, 494, 494, 497, 497, 575, 575, 575, 575, 587, 587, 588, 588, 589, 589, 589, 589, 610, 610, 610, 610, 643, 643, 643, 643, 647, 647, 648, 648, 841, 841, 842, 842, 852, 852, 852, 852, 854, 854, 854, 854, 873, 873, 873, 873, 874, 874, 876, 876, 910, 910, 910, 910, 949, 949, 952, 952, 1271, 1271, 1272, 1272, 1280, 1280, 1280, 1280, 1373, 1373, 1373, 1373, 1401, 1401, 1402, 1402, 1701, 1701, 1702, 1702, 1711, 1711, 1720, 1720, 1721, 1721, 1724, 1724, 1767, 1767, 1781, 1781], "q = (0, 1/2, 1/2)": [67, 67, 69, 69, 71, 71, 72, 72, 75, 75, 75, 75, 82, 82, 84, 84, 88, 88, 89, 89, 92, 92, 97, 97, 106, 106, 110, 110, 113, 113, 115, 115, 122, 122, 129, 129, 133, 133, 136, 136, 140, 140, 141, 141, 147, 147, 151, 151, 159, 159, 159, 159, 164, 164, 166, 166, 173, 173, 175, 175, 198, 198, 198, 198, 249, 249, 249, 249, 254, 254, 255, 255, 287, 287, 289, 289, 293, 293, 293, 293, 349, 349, 350, 350, 358, 358, 358, 358, 486, 486, 488, 488, 494, 494, 497, 497, 575, 575, 575, 575, 587, 587, 587, 587, 589, 589, 590, 590, 609, 609, 609, 609, 643, 643, 643, 643, 648, 648, 648, 648, 838, 838, 841, 841, 852, 852, 852, 852, 854, 854, 854, 854, 871, 871, 873, 873, 877, 877, 878, 878, 909, 909, 910, 910, 947, 947, 949, 949, 1270, 1270, 1270, 1270, 1283, 1283, 1284, 1284, 1369, 1369, 1376, 1376, 1400, 1400, 1400, 1400, 1698, 1698, 1704, 1704, 1715, 1715, 1717, 1717, 1720, 1720, 1732, 1732, 1765, 1765, 1773, 1773], "q = (1/2, 1/2, 1/2)": [67, 67, 67, 67, 73, 73, 73, 73, 76, 76, 76, 76, 81, 81, 81, 81, 86, 86, 86, 86, 97, 97, 97, 97, 109, 109, 109, 109, 115, 115, 115, 115, 126, 126, 126, 126, 134, 134, 134, 134, 139, 139, 139, 139, 148, 148, 148, 148, 160, 160, 160, 160, 167, 167, 167, 167, 173, 173, 173, 173, 198, 198, 198, 198, 249, 249, 249, 249, 255, 255, 255, 255, 288, 288, 288, 288, 293, 293, 293, 293, 349, 349, 349, 349, 358, 358, 358, 358, 487, 487, 487, 487, 495, 495, 495, 495, 575, 575, 575, 575, 587, 587, 587, 587, 589, 589, 589, 589, 609, 609, 609, 609, 643, 643, 643, 643, 648, 648, 648, 648, 840, 840, 840, 840, 852, 852, 852, 852, 854, 854, 854, 854, 872, 872, 872, 872, 877, 877, 877, 877, 910, 910, 910, 910, 948, 948, 948, 948, 1270, 1270, 1270, 1270, 1283, 1283, 1283, 1283, 1373, 1373, 1373, 1373, 1400, 1400, 1400, 1400, 1701, 1701, 1701, 1701, 1716, 1716, 1716, 1716, 1726, 1726, 1726, 1726, 1770, 1770, 1770, 1770]}, "dispersion_cm-1": {"(ζ, 0, 0)": {"ζ = 0": [0, 0, 0, 46, 48, 51, 66, 72, 73, 74, 75, 75, 79, 80, 80, 82, 86, "…", 1737, 1739, 1757, 1761, 1767], "ζ = 1/4*": [13, 16, 26, 37, 47, 55, 66, 71, 72, 75, 76, 76, 77, 79, 80, 83, "…", 1739, 1741, 1753, 1763, 1766], "ζ = 1/2": [26, 26, 31, 31, 56, 56, 62, 62, 73, 73, 75, 75, 78, 78, 83, 83, 85, 85, 86, 86, 98, 98, 102, 102, 113, 113, 115, 115, 126, 126, "…", 1718, 1718, 1727, 1727, 1738, 1738, 1747, 1747, 1765, 1765]}, "(0, ζ, 0)": {"ζ = 0": [0, 0, 0, 46, 48, 51, 66, 72, 73, 74, 74, 75, 79, 80, 82, 86, 88, 89, "…", 1736, 1739, 1743, 1757, 1761], "ζ = 1/4*": [21, 23, 39, 54, 56, 59, 63, 65, 70, 73, 74, 75, 75, 77, 84, "…", 1737, 1738, 1742, 1754, 1757], "ζ = 1/2": [42, 42, 44, 44, 66, 66, 68, 68, 69, 69, 76, 76, 76, 76, 79, 79, 94, 94, 98, 98, 99, 99, 103, 103, 106, 106, 115, 115, 121, 121, "…", 1718, 1718, 1724, 1724, 1735, 1735, 1739, 1739, 1752, 1752]}, "(0, 0, ζ)": {"ζ = 0": [0, 0, 0, 46, 48, 51, 66, 72, 73, 74, 74, 75, 79, 80, 80, 82, 86, 89, 89, "…", 1739, 1743, 1757, 1758, 1784], "ζ = 1/4*": [29, 29, 54, 56, 59, 62, 63, 66, 72, 73, 74, 76, 79, 80, 81, "…", 1732, 1757, 1766, 1772, 1783], "ζ = 1/2": [50, 50, 60, 60, 64, 64, 74, 74, 76, 76, 78, 78, 81, 81, 83, 83, 86, 86, 87, 87, 91, 91, 95, 95, 105, 105, 107, 107, 115, 115, "…", 1718, 1718, 1720, 1720, 1727, 1727, 1768, 1768, 1780, 1780]}}, "density_of_states": {"bin_width_cm-1": 100, "percent_of_modes": [12, 23, 9, 4, 4, 7, 7, 0, 11, 4, 0, 0, 4, 4, 1, 0, 0, 9]}, "mean_frequency_cm-1": 594, "mean_frequency_by_element_cm-1": {"K": 125, "Be": 711, "C": 963, "O": 513}, "debye_temperature_of_the_mean_frequency_K": 1140, "widest_gap_cm-1": 304, "branch_groups": [{"branches": 64, "range_cm-1": [0, 201], "kinetic_energy_percent": {"O": 51, "K": 37}}, {"branches": 8, "range_cm-1": [244, 268], "kinetic_energy_percent": {"O": 85, "C": 14}}, {"branches": 8, "range_cm-1": [286, 295], "kinetic_energy_percent": {"O": 87, "C": 11}}, {"branches": 4, "range_cm-1": [348, 351], "kinetic_energy_percent": {"O": 92}}, {"branches": 4, "range_cm-1": [357, 359], "kinetic_energy_percent": {"O": 92}}, {"branches": 8, "range_cm-1": [483, 502], "kinetic_energy_percent": {"C": 67, "O": 32}}, {"branches": 4, "range_cm-1": [575, 576], "kinetic_energy_percent": {"O": 87}}, {"branches": 8, "range_cm-1": [586, 590], "kinetic_energy_percent": {"O": 70, "C": 17, "Be": 13}}, {"branches": 4, "range_cm-1": [608, 610], "kinetic_energy_percent": {"O": 90, "C": 10}}, {"branches": 8, "range_cm-1": [641, 648], "kinetic_energy_percent": {"Be": 41, "O": 39, "C": 20}}, {"branches": 12, "range_cm-1": [832, 854], "kinetic_energy_percent": {"C": 63, "O": 21, "Be": 16}}, {"branches": 8, "range_cm-1": [867, 888], "kinetic_energy_percent": {"O": 60, "Be": 29, "C": 10}}, {"branches": 4, "range_cm-1": [907, 912], "kinetic_energy_percent": {"O": 76, "C": 24}}, {"branches": 4, "range_cm-1": [931, 964], "kinetic_energy_percent": {"O": 45, "Be": 43, "C": 12}}, {"branches": 8, "range_cm-1": [1268, 1284], "kinetic_energy_percent": {"C": 51, "O": 48}}, {"branches": 8, "range_cm-1": [1367, 1402], "kinetic_energy_percent": {"C": 66, "O": 34}}, {"branches": 16, "range_cm-1": [1698, 1784], "kinetic_energy_percent": {"C": 68, "O": 31}}], "zero_point_energy_meV_per_atom": 110.5, "vibrational_free_energy_meV_per_atom": {"50 K": 110, "100 K": 108, "200 K": 98, "298 K": 82, "600 K": 5, "1000 K": -147}, "vibrational_entropy_J_per_K_mol_atoms": {"50 K": 2.0, "100 K": 6.0, "200 K": 12.9, "298 K": 18.3, "600 K": 30.6, "1000 K": 41.6}, "isochoric_heat_capacity_J_per_K_mol_atoms": {"50 K": 3.9, "100 K": 7.8, "200 K": 12.1, "298 K": 15.0, "600 K": 20.1, "1000 K": 22.7}, "isochoric_specific_heat_at_298_K_J_per_g_K": 0.856, "mean_on_site_force_constant_N_per_m": {"K": 40, "Be": 302, "C": 881, "O": 440}, "rms_displacement_along_one_axis_at_298_K_Å": {"K": 0.14, "Be": 0.124, "C": 0.125, "O": 0.146}, "rms_displacement_along_one_axis_at_0_K_Å": {"K": 0.063, "Be": 0.065, "C": 0.06, "O": 0.07}, "rms_displacement_by_axis_at_298_K_Å": {"K": {"a": 0.139, "b": 0.141, "c": 0.14}, "Be": {"a": 0.128, "b": 0.126, "c": 0.117}, "C": {"a": 0.127, "b": 0.128, "c": 0.121}, "O": {"a": 0.146, "b": 0.152, "c": 0.139}}}, "structure": {"cell": {"a": 13.329, "b": 8.903, "c": 6.63}, "sites": [["K", "8d", 0.1044, 0.0019, 0.1887], ["Be", "4c", 0.2443, 0.25, 0.9221], ["C", "4c", 0.0907, 0.25, 0.7373], ["C", "4c", 0.1801, 0.25, 0.5863], ["C", "8d", 0.1436, 0.6627, 0.6775], ["O", "4c", 0.0032, 0.25, 0.6817], ["O", "4c", 0.1224, 0.25, 0.9217], ["O", "4c", 0.1681, 0.25, 0.4034], ["O", "4c", 0.2649, 0.25, 0.6807], ["O", "8d", 0.092, 0.5878, 0.7918], ["O", "8d", 0.2037, 0.6106, 0.5407]], "relaxed_in": "r²SCAN", "starting_structure": "a measured one from the Crystallography Open Database"}, "ground_state": {"method": "r²SCAN", "program": "dft", "energy_above_hull_meV_per_atom": 51, "magnetic_order": "none"}, "notes_on_the_results": {"notes": ["The zone's boundary is listed only where a wave doubles the cell. The softest mode there has 51% of its kinetic energy on O, 29% on K and 17% on C, and moves the atoms mostly along b. O moves furthest."]}, "run_times": {"this_property": ["r²SCAN single point, 223 runs: from 9 s (60 atoms, 16 k-points) to 64 s (120 atoms, 8 k-points) on 16 vCPUs, summing to 99 min.", "r²SCAN DFPT permittivity and Born charges with their ground state (60 atoms, 12 k-points, further k-points of its own for the field's response): 45 s on 16 vCPUs (AMD EPYC).", "phonopy, phonon spectrum and thermal properties from given force constants (60 atoms): 13 s on 4 vCPUs (AMD EPYC).", "phonopy, phonon density of states from given force constants (60 atoms): 4 s on 4 vCPUs (AMD EPYC).", "phonopy, phonon dispersion from given force constants (60 atoms): 3 s on 4 vCPUs (AMD EPYC).", "Together these used 27 vCPU-hours."]}}